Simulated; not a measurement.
{"step": "AlH3I* → AlH3* + I*", "face": "Cu(111)", "about": "Part of a network of reactions for the thermal atomic layer deposition of Cu on itself. The slab was cut from the crystal at rev-vdW-DF2's lattice (a = 3.608 Å), and is 6.2 Å thick, with its lowest 50% of atoms held. In rev-vdW-DF2's tests of this slab with Cl, CO and an adatom, a finer k-mesh than the energies' moved an energy of adsorption by up to 0.02 eV (1.4%), a wider cell (where the site was the same) by 0.03 eV (2.2%), and more held layers by 0.04 eV (3.0%), where the percentages are of those energies' mean size.", "method": "Plane-wave PAW DFT in our DFT code. rev-vdW-DF2 made the structures and vibrations, from starts that learned potentials proposed, and r²SCAN+rVV10, optB88-vdW and RPBE are single points on those structures. optB88-vdW is close kin to rev-vdW-DF2, so their agreement shows little, and RPBE has no dispersion, so it binds large fragments too weakly. A star marks what is adsorbed. Each fragment is alone in its cell on a clean face, where a film that grows is crowded and rough. Energies are electronic, with no zero-point energy unless they say so. The slab is Cu64, with its lowest 32 atoms held, in a cell of 0.90 nm² by 25 Å, with a dipole correction. Its k-mesh is 2×2 shifted for structures and 4×4 shifted for energies, which are extrapolated from a Gaussian smearing of 0.2 eV. Each energy had a search for lower electronic states. rev-vdW-DF2's also tested for a magnet, and the other methods have spin only where it found one. Wavenumbers are with the slab held still, so by the reduced mass the stretch of a bond to one of its atoms is too low, by up to about half where that atom is much the lighter. Reactants and products are each at their lowest found, and apart, from runs that aren't among those timed here. Atoms count as bonded within 1.22 times the sum of their covalent radii plus 0.1 Å, and hollows of different stacking aren't told apart.", "search": "The learned potential PET-MAD began 18 scans and 40 guesses with the bonds half made, and refined the lowest, which it also tried at 24 other places. Another learned potential climbed from 32 copies of the lowest tops. DFT tried 1 of the lowest paths, and a lower one may exist. Moves between sites and conformers are taken to be faster than the step. One calculator jumped between all these structures, which is the likely cause of any warning on its trajectory's energy.", "known_errors": ["Against 15 barriers of small molecules on Ru, Rh, Ir and NiAl, derived from measurements (three are those of functionals that match molecular beams, one of them RPBE), the mean absolute error was 0.41 eV (46% of the mean size) in rev-vdW-DF2, 0.50 (55%) in r²SCAN+rVV10, 0.35 (39%) in optB88-vdW and 0.16 (18%) in RPBE. On average rev-vdW-DF2 put the 7 from the gas 0.56 eV (77%) too low, the 5 splittings on the surface 0.29 eV (31%) too low and the 3 recombinations 0.28 eV (22%) too high. In rev-vdW-DF2, 29 differences between them of over 0.2 eV (0.87 on average) were 58% off, and 86% had the right sign. So rev-vdW-DF2 missed our pass mark (0.2 eV and 25%, with differences under 50% off and 85% right in sign). RPBE met it. Trends between faces are barely tested. No measured case had a halogen, a precursor or a large ligand, or was on Mo or a silicide.", "In all 26 whole reactions that were checked against tabulated enthalpies (of metal halides, carbonyls and RuO₄), all four methods put the way from the gaseous precursor to the film too far uphill, by a mean 1.6 to 1.9 eV a molecule (47% to 57% of the mean size). Their spread doesn't show this error, and how it's shared among the steps is unknown.", "A random 162 steps were searched again on PET-MAD alone, about three times as hard and from another seed. In rev-vdW-DF2 its top was over 0.1 eV lower (about 14% of a typical barrier) in 24, and that much higher in 11. Only 10 of the lower ones were converged saddles that lead to the products, and those were at most 0.5 eV lower.", "As a test of the program alone, VASP made r²SCAN+rVV10 single points on the same structures for 1099 steps of smaller fragments without spin. Its barriers differed from our DFT code's by a mean 0.004 eV (0.6% of their mean size), and by at most 0.03."], "outcome": "The top is a saddle that was converged on DFT's forces, with a negative curvature along its mode. DFT relaxations from its two sides gave the structures before and after it. Those could stop at 0.05 eV/Å, so either may be a shelf and no true minimum.", "top_above_the_reactants_eV": {"rev-vdW-DF2": 0.13, "r²SCAN+rVV10": 0.14, "optB88-vdW": 0.11, "RPBE": 0.17, "range": "0.06 eV, 44% of their mean size (0.03 eV without RPBE)"}, "reaction_energy_eV": {"rev-vdW-DF2": -0.13, "r²SCAN+rVV10": -0.18, "optB88-vdW": -0.17, "RPBE": -0.1, "range": "0.08 eV, 55% of their mean size (0.05 eV without RPBE)", "signs": "agree"}, "rates": {"about": "By transition-state theory, at kT/h over the highest in free energy of the top and the two sides, with no tunnelling, diffusion or count of equivalent paths. Where two fragments meet, a constant is per site, and is to be multiplied by both coverages. The adsorbate's atoms vibrate harmonically on a rigid slab, with imaginary modes and those under 50 cm⁻¹ raised to that, which understates the entropy of what is loosely bound.", "°C": [200, 300, 400], "forward": {"rev-vdW-DF2_zero_point_change_to_the_top_eV": 0.01, "rev-vdW-DF2_prefactor_over_the_top_at_300_°C_per_s": "4.5e+12", "log10_rate_constant_per_s": {"rev-vdW-DF2": [11.1, 11.4, 11.6], "r²SCAN+rVV10": [11.0, 11.3, 11.5], "optB88-vdW": [11.4, 11.6, 11.8], "RPBE": [10.7, 11.1, 11.3], "range": [0.7, 0.5, 0.5], "range_without_RPBE": [0.4, 0.3, 0.3]}}, "backward": {"rev-vdW-DF2_zero_point_change_to_the_top_eV": -0.02, "rev-vdW-DF2_prefactor_over_the_top_at_300_°C_per_s": "4.8e+12", "log10_rate_constant_per_s": {"rev-vdW-DF2": [10.1, 10.6, 10.9], "r²SCAN+rVV10": [9.5, 10.1, 10.5], "optB88-vdW": [10.0, 10.5, 10.8], "RPBE": [10.1, 10.6, 10.9], "range": [0.6, 0.5, 0.4], "range_without_RPBE": [0.6, 0.5, 0.4]}}}, "in_rev-vdW-DF2": {"apart": {"AlH3I*": "Al to 3 Cu; H to 1 Cu; H to 3 Cu; I to 3 Cu", "AlH3*": "Al to 3 Cu; H to 1 Cu (×2)", "I*": "I to 3 Cu"}, "along_the_path": {"before": {"eV_against_the_top_on_the_structures_mesh": -0.12, "parting_Al1–I5_Å": 2.79, "bonded": "Al to 3 Cu; H to 1 Cu (×2); I to 3 Cu"}, "top": {"eV_against_the_top_on_the_structures_mesh": 0.0, "parting_Al1–I5_Å": 3.29, "bonded": "Al to 3 Cu; H to 1 Cu (×2); I to 3 Cu"}, "after": {"eV_against_the_top_on_the_structures_mesh": -0.19, "parting_Al1–I5_Å": 4.34, "bonded": "Al to 3 Cu; H to 1 Cu (×2); I to 3 Cu"}}, "at_the_top": {"bonds_to_the_slab_Å": {"Al1–Cu(s)": [2.43, 2.44, 2.9], "H2–Cu(s)": [1.62], "H4–Cu(s)": [1.61], "I5–Cu(s)": [2.7, 2.76, 2.86]}, "own_bonds_Å": {"Al1–H2": 1.79, "Al1–H3": 1.58, "Al1–H4": 1.77}, "bader_charge_e": -0.03, "bader_charges_e": {"Al1": 2.02, "H2": -0.52, "H3": -0.68, "H4": -0.52, "I5": -0.34}, "work_function_eV": {"clean": 5.02, "with_it": 4.91}, "d_band_centre_of_the_bonded_atoms_when_clean_eV": -2.44, "largest_move_of_a_slab_atom_Å": 0.11, "wavenumbers_cm-1": "98i 25 39 97 141 222 257 372 431 500 973 1049 1364 1404 1907", "structure_Å": "Al1 0.00 0.00 2.04; H2 1.40 -1.00 1.55; H3 -0.32 -0.28 3.56; H4 -0.86 1.47 1.55; I5 2.16 2.46 2.36; Cu(s) 0.82 -1.12 0.04; Cu(s) -0.58 1.18 0.00; Cu(s) -1.77 -1.09 0.02; Cu(s) 2.08 1.13 0.01; Cu(s) 0.78 3.39 0.03; Cu(s) 3.36 3.36 0.04"}}, "run_times": ["a search for a fragment's poses with the learned potential PET-MAD (69 atoms): 166 s on 16 vCPUs (AMD EPYC).", "a search for a step's saddles with the learned potential PET-MAD (69 atoms): 879 s on 16 vCPUs (AMD EPYC).", "rev-vdW-DF2 search for a saddle and its ends in our DFT code, with the learned potential PET-MAD choosing the steps, 2 runs (69 atoms): 300 to 662 s each on 16 vCPUs (AMD EPYC, Intel Xeon).", "rev-vdW-DF2 relaxation of a slab in our DFT code (64 atoms): 33 s on 16 vCPUs (AMD EPYC).", "rev-vdW-DF2 single point on a slab in our DFT code, with a search for lower electronic states, 3 runs (64 to 69 atoms): 22 to 542 s each on 16 vCPUs (AMD EPYC, Intel Xeon).", "r²SCAN+rVV10 single point on a slab in our DFT code, with a search for lower electronic states, 2 runs (64 to 69 atoms): 210 to 725 s each on 16 vCPUs (AMD EPYC, Intel Xeon).", "optB88-vdW single point on a slab in our DFT code, with a search for lower electronic states, 2 runs (64 to 69 atoms): 73 to 151 s each on 16 vCPUs (Intel Xeon).", "RPBE single point on a slab in our DFT code, with a search for lower electronic states, 2 runs (64 to 69 atoms): 50 to 71 s each on 16 vCPUs (AMD EPYC).", "searches for saddles and their ends with a learned potential, and not DFT (69 atoms): 22 s on one shared H100.", "rev-vdW-DF2 force constants of an adsorbate by finite differences in our DFT code (69 atoms): 328 s on 16 vCPUs (AMD EPYC)."]}